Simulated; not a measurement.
{"material": "amorphous SiO₂/largely crystalline HfO₂ with an oxide layer of 75% Dy and 25% Tl", "family": "dipole layers between amorphous silica and largely crystalline hafnia", "design": {"dopant": "Tl", "codopant": "Dy", "share": 75}, "added_cations_1e14_per_cm2": {"Dy": 5.44, "Tl": 1.81}, "method": "Learned potentials made this structure. NEP89 quenched the two films, and PET-MAD relaxed them, and then, with every mass set to 25 u, melted the middle of the stack at 5000 K, held it at 3200 K for 4.5 ps, cooled it to 1400 K in 9 ps and then to 100 K, and relaxed it. r²SCAN in our DFT code at 500 eV (PAW, Γ point, dipole correction) then relaxed it for up to 12 steps, towards 0.12 eV/Å. Atoms tagged 0 stayed where the potentials put them, and those tagged 2 moved as one body. The undoped stacks' and crystalline oxides' values were calculated beforehand in our DFT code, with the same PAW files. A threshold shift is the vacuum step of a blank, which is the same stack with a layer of HfO₂, less this stack's. The learned potential is poor for open 4f shells, so it melted Y in place of Dy, and only the DFT relaxation tells the two apart. There Dy is trivalent, with its 4f electrons held in the core, so their levels are left out of the gap.", "check_against_measurements": "This method missed its check: for six elements, differences between mean shifts were 0.32 V off, where 0.25 was allowed and predicting no change gives 0.44. That supports a large change's direction, and not its size. The other quantities are unchecked. Measured with Dy alone, in other stacks: about −0.25 V from a 1 nm cap, of which an unknown share reached the interface (Van Elshocht et al., Journal of Vacuum Science and Technology B 27, 209, 2009). No measured shift was compared for Tl.", "limits": "There is no silicon channel, gate metal or fixed charge, and the layer was put at the interface by hand. The potentials have no explicit long-range electrostatics. PET-MAD's energies favour large dipoles more than r²SCAN's do, so it probably exaggerates differences between layers. The slab's free faces can set its gap. The melt's height is fixed by an assumed volume for each oxide, which the added thickness mostly repeats.", "note": "This is one small glass. Its step scatters from glass to glass by 0.6 to 1.2 V, depending on the layer, so only the mean of many is a prediction. A state's shares are as our DFT code divides it among the atoms, and another division would give other shares.", "caution": "Some of these results are doubtful; see the notes after them.", "zero_of_the_shifts": "The blank only adds HfO₂ to HfO₂, which should shift nothing, yet its vacuum step lies 0.26 ± 0.05 V from that of the stack with no layer, for an unknown cause. So the zero of these shifts is unsure by about that much, and those from the blank were mostly more negative than the measured ones.", "threshold_shift_of_all_cells_V": {"mean": -0.504, "standard_error": 0.078, "cells": 124, "mean_from_the_stack_with_no_layer": -0.222}, "r2SCAN": {"vacuum_step_hafnia_less_silica_eV": -2.24, "slab_gap_eV": 3.319, "highest_filled_state_shares": {"O": 0.74, "Si": 0.04, "Hf": 0.0, "Dy": 0.01, "Tl": 0.21}, "lowest_empty_state_shares": {"O": 0.41, "Si": 0.0, "Hf": 0.54, "Dy": 0.03, "Tl": 0.01}, "threshold_shift_V": 0.241, "largest_force_left_eV_per_angstrom": 0.183, "dopants": {"Dy": {"effective_coordination_number": 5.22, "oxygen_bond_angstrom": 2.247, "share_of_its_oxygens_on_Si": 0.56, "share_of_its_oxygens_on_Hf": 0.52}, "Tl": {"effective_coordination_number": 3.23, "oxygen_bond_angstrom": 2.565, "share_of_its_oxygens_on_Si": 0.89, "share_of_its_oxygens_on_Hf": 0.0}}, "Si_O_Si_bridges": 40, "oxygens_on_one_Si": 16, "O_O_bonds": 0}, "HSE06_on_that_structure": {"vacuum_step_hafnia_less_silica_eV": -2.381, "slab_gap_eV": 4.125}, "structure_from_the_learned_potentials": {"cell_angstrom": [10.5, 10.5, 29.0], "elements": "O O O O Si O O Si O O O Si O O Si O O Si O O O O O O O O O O Si O Si O Si O O Si O Si O O O O Si O Si O O Si O O Si Si Si O O Si O O O O O Si Si O Si Si O Si Si Si O O O O O O O O O O O Hf Hf O Hf Hf O O O O O O O O O O O O O Hf O Hf O Hf O O O Hf O O O O Hf O O O O O Hf O Hf O Hf Hf Hf Hf Hf Hf Hf Hf O O O Hf Hf O O Hf O O O Hf O Hf O Dy O O O O Dy Tl O Dy Dy Dy O Tl O O Dy O", "tags": "101111010100111100110011010010011000100010010101010101110000000101001001112111112221212111222121222222121211122211112212112111112122122222221112111111111111111111", "positions_angstrom": [[0.883, 1.597, 10.171], [8.316, 8.392, 5.5], [8.997, 3.235, 15.707], [2.012, 3.841, 9.933], [0.698, 3.164, 10.607], [10.477, 6.237, 12.647], [6.318, 6.711, 5.321], [3.622, 3.62, 10.164], [1.421, 1.264, 5.575], [4.849, 0.399, 10.742], [6.534, 1.057, 6.0], [5.37, 5.598, 6.013], [4.244, 2.429, 9.255], [4.263, 5.085, 9.666], [7.56, 8.798, 11.406], [0.714, 3.295, 12.227], [9.181, 1.003, 5.641], [1.27, 0.757, 8.872], [7.33, 8.898, 17.842], [8.356, 4.924, 12.669], [0.269, 9.429, 5.776], [5.67, 9.144, 5.808], [8.156, 7.504, 12.211], [3.192, 7.501, 9.003], [2.613, 5.385, 7.616], [7.024, 5.83, 17.516], [7.86, 4.992, 8.177], [8.038, 2.604, 7.358], [2.054, 5.641, 16.148], [3.978, 0.631, 5.776], [2.709, 4.539, 6.232], [9.066, 6.072, 10.24], [2.332, 8.4, 10.085], [3.137, 3.019, 6.529], [5.168, 0.045, 8.073], [8.206, 8.943, 8.4], [1.53, 9.682, 9.469], [0.126, 0.5, 6.158], [1.202, 4.577, 5.639], [2.591, 0.856, 7.945], [3.937, 3.442, 11.722], [9.595, 8.329, 7.821], [6.825, 8.054, 6.082], [1.689, 7.044, 19.751], [2.78, 1.459, 6.444], [6.77, 1.689, 9.58], [8.992, 4.563, 5.838], [1.55, 6.854, 12.547], [10.44, 6.802, 5.847], [9.742, 0.685, 16.49], [10.389, 5.257, 6.32], [10.245, 2.207, 16.167], [3.793, 6.082, 8.456], [7.7, 9.986, 12.459], [9.785, 3.669, 9.928], [4.764, 9.559, 11.601], [3.939, 5.173, 5.344], [8.042, 10.459, 7.834], [7.034, 8.044, 7.711], [0.086, 0.824, 7.771], [4.993, 6.322, 7.413], [9.786, 8.22, 6.206], [7.77, 4.099, 6.827], [8.271, 8.977, 9.987], [9.235, 4.966, 9.046], [5.308, 1.156, 9.359], [6.305, 4.276, 6.169], [5.329, 0.082, 6.45], [9.01, 6.154, 11.876], [7.97, 1.132, 6.722], [10.423, 5.112, 7.955], [1.436, 7.368, 10.971], [4.499, 7.184, 20.057], [7.066, 3.848, 19.352], [5.671, 7.172, 23.625], [9.711, 7.129, 20.011], [4.636, 3.646, 20.003], [7.169, 0.133, 19.701], [4.601, 0.144, 19.932], [3.879, 0.156, 16.117], [8.434, 1.92, 21.863], [1.714, 8.917, 23.251], [4.3, 0.168, 22.152], [6.324, 3.64, 16.3], [9.548, 3.67, 22.152], [5.848, 5.443, 19.562], [5.712, 5.415, 21.669], [10.446, 2.806, 17.703], [1.768, 3.783, 19.791], [9.467, 5.418, 18.018], [8.113, 7.166, 23.677], [2.861, 0.168, 23.676], [3.185, 5.418, 21.864], [1.802, 5.44, 17.789], [0.42, 7.17, 23.623], [9.758, 3.674, 20.087], [5.671, 3.668, 23.627], [0.464, 8.916, 21.666], [2.862, 3.668, 23.679], [1.713, 5.418, 23.251], [8.113, 0.167, 23.675], [6.966, 8.917, 23.252], [2.904, 7.081, 16.291], [1.714, 1.916, 23.251], [4.451, 5.562, 18.079], [0.462, 5.418, 21.665], [10.038, 0.218, 19.693], [0.529, 8.757, 19.542], [4.614, 8.743, 18.044], [3.184, 1.919, 21.863], [8.436, 8.917, 21.862], [8.433, 5.419, 21.861], [8.422, 7.157, 18.337], [4.857, 1.869, 17.918], [4.47, 2.46, 14.361], [3.245, 4.543, 15.8], [8.112, 3.669, 23.679], [5.712, 1.91, 21.669], [3.198, 7.26, 18.439], [0.461, 1.909, 21.667], [5.424, 1.774, 15.843], [7.046, 7.153, 19.802], [6.964, 1.916, 23.253], [5.973, 8.949, 19.539], [3.56, 0.094, 18.081], [0.445, 5.314, 19.482], [0.548, 2.16, 19.535], [8.048, 3.868, 17.454], [4.299, 3.669, 22.155], [6.16, 1.958, 19.529], [2.862, 7.168, 23.677], [5.712, 8.916, 21.669], [2.124, 9.156, 18.41], [9.55, 0.169, 22.15], [6.965, 5.418, 23.253], [3.184, 8.918, 21.862], [0.421, 3.67, 23.621], [4.3, 7.17, 22.152], [5.672, 0.169, 23.625], [0.421, 0.168, 23.623], [7.697, 1.883, 18.02], [8.584, 0.017, 18.023], [0.855, 2.527, 15.036], [9.55, 7.169, 22.15], [2.209, 1.502, 18.567], [6.75, 9.29, 14.281], [4.824, 9.725, 13.226], [2.551, 5.611, 12.876], [5.963, 8.501, 11.192], [0.77, 5.479, 15.257], [2.742, 3.454, 13.585], [7.687, 2.084, 11.631], [3.381, 8.87, 11.223], [10.04, 4.237, 13.923], [3.242, 3.569, 18.26], [3.493, 8.739, 14.788], [6.803, 0.461, 15.494], [5.192, 5.671, 12.152], [1.889, 8.058, 13.57], [9.807, 8.679, 17.975], [5.311, 5.66, 16.016], [5.451, 7.59, 14.985]]}, "structure_after_r2SCAN": {"cell_angstrom": [10.5, 10.5, 29.0], "elements": "O O O O Si O O Si O O O Si O O Si O O Si O O O O O O O O O O Si O Si O Si O O Si O Si O O O O Si O Si O O Si O O Si Si Si O O Si O O O O O Si Si O Si Si O Si Si Si O O O O O O O O O O O Hf Hf O Hf Hf O O O O O O O O O O O O O Hf O Hf O Hf O O O Hf O O O O Hf O O O O O Hf O Hf O Hf Hf Hf Hf Hf Hf Hf Hf O O O Hf Hf O O Hf O O O Hf O Hf O Dy O O O O Dy Tl O Dy Dy Dy O Tl O O Dy O", "tags": "101111010100111100110011010010011000100010010101010101110000000101001001112111112221212111222121222222121211122211112212112111112122122222221112111111111111111111", "positions_angstrom": [[0.845, 1.582, 10.165], [8.316, 8.392, 5.5], [8.559, 3.262, 15.332], [2.0, 3.79, 9.811], [0.682, 3.161, 10.518], [10.256, 6.25, 12.493], [6.318, 6.711, 5.321], [3.612, 3.621, 10.098], [1.421, 1.264, 5.575], [4.437, 0.416, 10.623], [6.534, 1.057, 6.0], [5.37, 5.598, 6.013], [4.342, 2.507, 9.172], [4.252, 5.1, 9.666], [7.456, 8.895, 11.343], [0.662, 3.328, 12.12], [9.181, 1.003, 5.641], [1.27, 0.757, 8.872], [6.7, 8.779, 17.35], [8.089, 4.96, 12.425], [0.269, 9.429, 5.776], [5.67, 9.144, 5.808], [7.922, 7.538, 12.142], [3.191, 7.502, 8.992], [2.613, 5.385, 7.616], [6.556, 5.842, 17.229], [7.86, 4.992, 8.177], [8.038, 2.604, 7.358], [1.648, 5.696, 15.827], [3.978, 0.631, 5.776], [2.709, 4.539, 6.232], [8.992, 6.149, 10.133], [2.268, 8.362, 10.045], [3.137, 3.019, 6.529], [5.168, 0.045, 8.073], [8.206, 8.943, 8.4], [1.528, 9.689, 9.465], [0.126, 0.5, 6.158], [1.202, 4.577, 5.639], [2.591, 0.856, 7.945], [3.846, 3.467, 11.665], [9.595, 8.329, 7.821], [6.825, 8.054, 6.082], [1.159, 7.174, 19.38], [2.78, 1.459, 6.444], [6.714, 1.429, 9.803], [8.992, 4.563, 5.838], [1.316, 6.884, 12.424], [10.44, 6.802, 5.847], [9.329, 0.733, 16.134], [10.389, 5.257, 6.32], [9.801, 2.255, 15.858], [3.793, 6.082, 8.456], [7.574, 10.014, 12.472], [9.751, 3.678, 9.914], [4.604, 9.599, 11.5], [3.939, 5.173, 5.344], [8.042, 10.459, 7.834], [7.034, 8.044, 7.711], [0.086, 0.824, 7.771], [4.993, 6.322, 7.413], [9.786, 8.22, 6.206], [7.77, 4.099, 6.827], [8.29, 9.016, 9.991], [9.235, 4.966, 9.046], [5.232, 1.121, 9.368], [6.305, 4.276, 6.169], [5.329, 0.082, 6.45], [8.797, 6.218, 11.739], [7.97, 1.132, 6.722], [10.423, 5.112, 7.955], [1.291, 7.332, 10.83], [3.997, 7.276, 19.68], [6.597, 3.898, 19.02], [5.182, 7.272, 23.24], [9.206, 7.254, 19.636], [4.155, 3.724, 19.632], [6.633, 0.144, 19.146], [4.081, 0.24, 19.551], [3.547, 0.209, 15.802], [7.945, 2.02, 21.478], [1.225, 9.017, 22.867], [3.811, 0.268, 21.768], [5.946, 3.695, 15.978], [9.058, 3.77, 21.767], [5.383, 5.5, 19.192], [5.223, 5.515, 21.284], [9.831, 2.914, 17.383], [1.262, 3.855, 19.42], [9.027, 5.536, 17.644], [7.624, 7.266, 23.293], [2.372, 0.268, 23.291], [2.696, 5.518, 21.479], [1.354, 5.54, 17.457], [-0.069, 7.27, 23.239], [9.253, 3.776, 19.704], [5.182, 3.768, 23.242], [-0.026, 9.016, 21.282], [2.372, 3.768, 23.295], [1.224, 5.518, 22.867], [7.623, 0.267, 23.291], [6.477, 9.017, 22.868], [2.522, 7.109, 15.941], [1.225, 2.016, 22.867], [3.975, 5.64, 17.75], [-0.027, 5.518, 21.281], [9.614, 0.319, 19.467], [-0.038, 8.924, 19.136], [4.06, 8.826, 17.669], [2.695, 2.019, 21.478], [7.947, 9.017, 21.478], [7.944, 5.519, 21.477], [7.919, 7.232, 18.001], [4.365, 1.978, 17.569], [4.212, 2.44, 14.189], [2.815, 4.546, 15.556], [7.623, 3.769, 23.294], [5.223, 2.01, 21.285], [2.676, 7.348, 18.098], [-0.028, 2.009, 21.283], [5.169, 1.789, 15.646], [6.546, 7.228, 19.469], [6.475, 2.016, 22.869], [5.442, 8.977, 19.129], [3.034, 0.19, 17.721], [-0.017, 5.414, 19.12], [0.019, 2.216, 19.168], [7.673, 3.93, 17.156], [3.81, 3.769, 21.771], [5.674, 2.033, 19.169], [2.372, 7.267, 23.292], [5.223, 9.016, 21.284], [1.585, 9.26, 18.012], [9.061, 0.269, 21.766], [6.475, 5.518, 22.869], [2.695, 9.018, 21.478], [-0.068, 3.77, 23.237], [3.81, 7.27, 21.768], [5.182, 0.269, 23.24], [-0.069, 0.268, 23.239], [7.177, 1.971, 17.637], [7.822, 0.043, 17.306], [0.505, 2.579, 14.843], [9.061, 7.268, 21.766], [1.668, 1.611, 18.129], [6.528, 9.161, 14.188], [4.724, 9.799, 13.12], [2.358, 5.695, 12.809], [5.871, 8.681, 11.01], [0.354, 5.528, 14.967], [2.52, 3.522, 13.426], [7.738, 2.052, 11.683], [3.288, 8.728, 11.271], [9.753, 4.202, 13.653], [2.746, 3.644, 17.904], [3.203, 8.797, 14.531], [6.586, 0.3, 15.578], [5.094, 5.754, 12.052], [1.54, 8.141, 13.4], [9.187, 8.839, 17.598], [4.877, 5.663, 15.736], [5.111, 7.571, 14.699]]}, "notes_on_the_results": {"known_limit": "Where our DFT code holds a lanthanide's 4f shell in the core, it uses pslibrary's PAW files with an added f projector. That projector was set by agreement with VASP, so a repeat in VASP isn't wholly independent. "}, "run_times": ["melt and quench of 2 cells with the learned potential PET-MAD, 64 runs (162 atoms): 2,609 to 7,715 s each on 4 vCPUs (AMD EPYC, Intel Xeon).", "r²SCAN relaxation in our DFT code, 124 runs (162 atoms): 99 to 851 s each on 16 vCPUs (AMD EPYC, Intel Xeon).", "HSE06 single point in our DFT code, 4 runs (162 atoms): 441 to 795 s each on 16 vCPUs (AMD EPYC, Intel Xeon)."]}